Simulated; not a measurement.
{"formula": "MnPd12Ga3", "space_group": "P4/mmm", "property": "altermagnetism and spin splitting", "method": {"name": "r²SCAN", "program": "dft", "known_error": "Its classing of a given order agreed with a second analysis for all 137 antiferromagnets in our tests, so it is as sure as the calculated order and structure."}, "notes": ["These values belong to the calculated collinear order, which may well not be the real one, and another order would have others.", "The remaining notes are on the crystal's structure and ground state.", "r²SCAN can give a metal moments that are too large, or that the real one lacks, and can choose the wrong order."], "caution": "The crystal's structure or ground state is in some doubt; see the notes after the results.", "structure": {"cell": {"a": 3.91, "c": 15.368}, "sites": [["Mn", "1a", 0, 0, 0], ["Pd", "1c", 0.5, 0.5, 0], ["Pd", "1d", 0.5, 0.5, 0.5], ["Pd", "2h", 0.5, 0.5, 0.2497], ["Pd", "4i", 0, 0.5, 0.1262], ["Pd", "4i", 0, 0.5, 0.3748], ["Ga", "1b", 0, 0, 0.5], ["Ga", "2g", 0, 0, 0.2525]], "relaxed_in": "r²SCAN", "starting_structure": "a calculated one from the Alexandria database"}, "values": {"is_altermagnet": false, "largest_spin_moment_within_a_sphere_μB": 4.1}, "ground_state": {"method": "r²SCAN", "program": "dft", "energy_above_hull_meV_per_atom": 45, "magnetic_order": "antiferromagnetic", "kind_of_order_is_decided_in_this_method": false}, "notes_on_the_results": {"notes": ["In the calculated order, spins are parallel out to 14.10 Å, and opposed in all of the Mn–Mn pairs at 15.37 Å and in none at 15.64 Å. The real crystal's pattern can be another.", "It isn't an altermagnet, since a translation takes one spin's atoms to the other's, which makes the two spins' bands the same at every k-point. None of the orders that were searched is one.", "The remaining notes are on the crystal's structure and ground state.", "The magnetic order is undecided, since the lowest states are too close to rank with confidence."]}}